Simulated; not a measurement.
{"formula": "Cu2HgSnSe2S2", "space_group": "C2", "property": "relaxed structure and formation energy", "method": {"name": "r²SCAN", "program": "dft", "known_error": "On compounds other than oxides and halides in our tests, it missed measured formation enthalpies by 0.06 eV per atom and volumes by 1.6% on average. Its competing phases and elements may have used any of our builds. Put on one zero, their energies agreed within 0.13 meV per atom in nine of ten, but about one magnetic run in fifty ended in another state."}, "notes": ["A learned potential took the relaxation's first steps, and DFT finished it. No distortion of lower symmetry was looked for, except any that an order of spins or orbitals brings, so the crystal may be unstable against one.", "The values with spin–orbit coupling rest on a further run, with no atom moved. All the others leave it out.", "The hull is built from a list of measured and predicted phases of these elements, in the same method. Most of those were relaxed by a learned potential and then loosely by DFT, which in a few left the potential's cell as it was.", "In our tests the cohesive energies of 22 transition metals missed by 0.4 eV per atom on average, and a compound carries its elements' errors in proportion.", "Our list of phases has no other structure of this formula, so none was compared.", "r²SCAN puts Cu's and Ag's filled d levels too high, so such a compound's gap is typically 0.6 to 1.1 eV too narrow, and can close."], "caution": "Some of these results are doubtful; see the notes after them.", "values": {"formation_energy_eV_per_atom": -0.358, "energy_above_hull_meV_per_atom": 20, "cohesive_energy_eV_per_atom": 3.17, "band_gap_eV": 0.0, "states_at_fermi_level_per_eV_per_atom": 0.005, "unenhanced_sommerfeld_coefficient_mJ_per_K2_per_mol_of_atoms": 0.013, "density_g_per_cm3": 6.05, "volume_Å3_per_atom": 22.95, "magnetic_order": "none", "formation_energy_with_spin_orbit_eV_per_atom": -0.36, "band_gap_with_spin_orbit_eV": 0.0, "states_at_fermi_level_with_spin_orbit_per_eV_per_atom": 0.005, "dimensions_of_bonding": 3, "is_polar": true, "nearest_neighbours_Å": {"Cu–S": 2.28, "Cu–Se": 2.45, "Sn–S": 2.46, "Hg–S": 2.59}, "neighbours": {"Cu": "2 S at 2.28 Å and 2 Se at 2.45 Å [CuS₂Se₂ tetrahedron, angles 98 to 118°]", "Hg": "2 S at 2.59 Å and 2 Se at 2.66 Å [HgS₂Se₂ tetrahedron, angles 106 to 113°]", "Sn": "2 S at 2.46 Å and 2 Se at 2.57 Å [SnS₂Se₂ tetrahedron, angles 102 to 115°]", "Se": "2 Cu at 2.45 Å, 1 Sn at 2.57 Å and 1 Hg at 2.66 Å", "S": "2 Cu at 2.28 Å, 1 Sn at 2.46 Å and 1 Hg at 2.59 Å"}, "shortest_distances_of_other_pairs_Å": {"Cu–Cu": 3.82, "Cu–Sn": 3.88, "Cu–Hg": 3.91, "Hg–Sn": 3.98}, "lowest_mixture_of_other_formulas": [{"formula": "Cu3SnS4", "space_group": "I-42m", "share_of_atoms": 0.5, "formation_energy_eV_per_atom": -0.435, "structure_is_from": "Alexandria"}, {"formula": "Cu2HgSnSe4", "space_group": "I-42m", "share_of_atoms": 0.25, "formation_energy_eV_per_atom": -0.333, "structure_is_from": "the Materials Project"}, {"formula": "HgSe", "space_group": "P3_221", "share_of_atoms": 0.188, "formation_energy_eV_per_atom": -0.261, "structure_is_from": "the Materials Project"}, {"formula": "SnSe", "space_group": "Pnma", "share_of_atoms": 0.062, "formation_energy_eV_per_atom": -0.455, "structure_is_from": "the Materials Project"}], "energy_above_that_mixture_meV_per_atom": 20}, "structure": {"cell": {"a": 12.547, "b": 5.716, "c": 5.73, "beta": 116.69}, "sites": [["Cu", "4c", 0.2502, 0, 0.2793], ["Hg", "2a", 0, 0.4961, 0], ["Sn", "2b", 0, 0.0124, 0.5], ["Se", "4c", 0.1445, 0.7621, 0.8853], ["S", "4c", 0.1389, 0.2444, 0.3974]], "relaxed_in": "r²SCAN", "before_relaxation": {"source": "a calculated one from the Open Quantum Materials Database", "space_group": "C2", "cell": {"a": 12.671, "b": 5.771, "c": 5.786, "beta": 116.66}, "sites": [["Cu", "4c", 0.2499, 0, 0.275], ["Hg", "2a", 0, 0.49, 0], ["Sn", "2b", 0, 0.0142, 0.5], ["Se", "4c", 0.1438, 0.7605, 0.8854], ["S", "4c", 0.1411, 0.2439, 0.3997]]}}, "notes_on_the_results": {"notes": ["The states at the Fermi level are averaged over about 0.1 eV. The mesh of k-points doesn't resolve so few, so they and the Sommerfeld coefficient are only rough.", "Through its 2 Se and 2 S, Cu shares corners with 4 Cu (Cu–S/Se–Cu 114 to 122°), 4 Hg and 4 Sn. Through its 2 Se and 2 S, Hg shares corners with 8 Cu and 4 Sn. Through its 2 Se and 2 S, Sn shares corners with 8 Cu and 4 Hg.", "The formation energy is relative to fcc Cu, solid Hg, grey Sn, trigonal Se and orthorhombic S₈.", "The HgSe in the mixture lies 5 meV per atom below its usual form, which is in space group F-43m (COD 9000047).", "No lower state came from starting with parallel spins.", "Any gap is under 0.05 eV, as the valence and conduction bands touch or nearly do. They are at most 0.01 eV apart.", "With spin–orbit coupling it has no gap, as the valence and conduction bands touch. Without it there is none, as they touch."]}, "run_times": {"relaxation_and_ground_state": ["The learned potential PET-MAD, first guess at the structure, which DFT may not use (8 atoms): 11 s on 4 vCPUs (AMD EPYC).", "r²SCAN single point, 2 runs (8 atoms): 17 s (200 k-points, light settings) and 18 s (48 k-points, spin-polarised) on 4 vCPUs (AMD EPYC).", "r²SCAN single point, 3 runs (8 atoms): from 10 s (200 k-points, spin-polarised, light settings) to 19 s (560 k-points) on 16 vCPUs (AMD EPYC), summing to 40 s.", "r²SCAN relaxation (8 atoms, 200 k-points, 5 steps): 16 s on 16 vCPUs (Intel Xeon).", "r²SCAN single point with band energies, 2 runs (8 atoms, 245 k-points): 27 s (bands at 320 k-points) and 58 s (bands at 1,166 k-points) on 16 vCPUs.", "r²SCAN single point with band energies (8 atoms, 245 k-points, bands at 16 k-points): 24 s on 4 vCPUs (AMD EPYC).", "r²SCAN single point with density of states (8 atoms, 5×5×5 k-mesh, 10×10×10 k-mesh for the density of states): 19 s on 16 vCPUs (AMD EPYC).", "r²SCAN+SOC single point with density of states (8 atoms, 5×5×5 k-mesh, 10×10×10 k-mesh for the density of states): 2.0 min on 16 vCPUs (AMD EPYC).", "r²SCAN+SOC single point with band energies (8 atoms, 5×5×5 k-mesh, bands at 12 k-points): 28 s on 16 vCPUs (Intel Xeon).", "Together these used 87 vCPU-minutes."]}}